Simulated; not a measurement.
{"formula": "BaGeF6", "space_group": "R-3m", "property": "orbital make-up of the electronic states", "method": {"name": "r²SCAN, with Löwdin's projections of the states", "program": "our DFT code", "known_error": "In our tests on 61 crystals, our DFT code and VASP agreed within 0.05 eV on a centre and 1 point on a share nine times in ten, but another choice of orbitals often changes a share by 10 to 60% of itself, and typically moves a centre by 0.1 eV, or by 0.3 for an early metal's d and 0.7 for a metal's p."}, "notes": ["Our DFT code projects the states on free atoms' orbitals, made orthogonal by Löwdin's method, and our own script averages over energy, so counts and shares are approximate.", "A shell's centre is the mean energy of the middle 80% of its filled states, over all its element's atoms, and its marks are the means around their 10% and 90% points. Its count includes its share of the bonds, so a formally empty shell has one too.", "What a shell has below the lowest energy that is counted, as in the 2s bands of N, O and F, is left out, so its count can be short.", "Energies are from the valence-band top, and states are counted down to −12 eV, or −17 for Ba 5p and Ge 4s. A shell may have gaps between its marks, so its centre is a mean and needn't be a level. Weight in a distant band can pull a mark far out, and the centre too.", "The shares of the highest filled and the lowest empty state are means over any states that are degenerate with them. Those within 0.3 eV can differ, since a flatter band nearby can outweigh that state.", "The empty d shell of Ba is projected on for the shares, and not for the counts.", "The d shell of Ba is wide enough to take in part of the neighbours' states, so its weight in the filled states can be too high.", "These states are calculated without spin–orbit coupling, which would split Ba 5p.", "The remaining notes are on the crystal's structure and ground state.", "The gap of a halide in r²SCAN is typically 25 to 35% too narrow, by our tests."], "caution": "Some of these results are doubtful; see the notes after them.", "structure": {"cell": {"a": 7.341, "c": 7.108}, "sites": [["Ba", "3a", 0, 0, 0], ["Ge", "3b", 0, 0, 0.5], ["F", "18h", 0.1137, 0.8863, 0.6515]], "relaxed_in": "r²SCAN", "starting_structure": "a measured one from the Crystallography Open Database"}, "values": {"filled_shells": {"Ba 5p": {"electrons_per_atom": 6.0, "centre_eV": -8.5, "lower_mark_eV": -8.6, "upper_mark_eV": -7.2}, "Ge 4s": {"electrons_per_atom": 0.5, "centre_eV": -6.47, "lower_mark_eV": -6.9, "upper_mark_eV": -6.3}, "Ge 4p": {"electrons_per_atom": 0.7, "centre_eV": -3.79, "lower_mark_eV": -4.1, "upper_mark_eV": -3.1}, "F 2p": {"electrons_per_atom": 5.7, "centre_eV": -1.74, "lower_mark_eV": -4.2, "upper_mark_eV": -0.5}}, "shares_within_0.3_eV_of_the_valence_band_top_percent": {"F 2p": 100}, "shares_within_0.3_eV_of_the_conduction_band_bottom_percent": {"Ge 4s": 33, "F 2p": 17, "Ba 5d": 1, "the rest": 48}, "shares_of_the_highest_filled_state_percent": {"F 2p": 100}, "shares_of_the_lowest_empty_state_percent": {"Ge 4s": 31, "F 2p": 15, "Ba 5d": 1, "the rest": 53}}, "ground_state": {"method": "r²SCAN", "program": "our DFT code", "energy_above_hull_meV_per_atom": 0, "magnetic_order": "none"}, "notes_on_the_results": {"notes": ["The highest energy at which Ba 5p holds most of the states is −8.34 eV, and the next band begins 1.50 eV above that.", "The rest of the states lies in shells that aren't named, such as most elements' outer s, or in no orbital, as between the atoms. At the conduction-band bottom it is so large that the named shells are a poor description. Most metals' empty p shells aren't projected on, so their neighbours' counts and shares take in part of that weight."]}, "run_times": {"this_property": ["Our DFT code, r²SCAN single point with density of states, 2 runs (8 atoms, 6×6×6 k-mesh, 12×12×12 k-mesh for the density of states): 4 s each on 16 vCPUs (AMD EPYC).", "Of these, the runs added for the analysis of the shells used 64 vCPU-seconds.", "Of these, the runs added for the analysis of the band edges used 64 vCPU-seconds."]}}